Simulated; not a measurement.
{"formula": "MgZn3O4", "space_group": "Pmn2_1", "property": "core-level binding energy in X-ray photoemission", "of": {"line": "Zn 2p3/2"}, "method": {"name": "HSE06 without the valence electrons' spin–orbit coupling, with a core electron taken out of one atom in a supercell of 64 atoms, and the valence electrons relaxed (ΔSCF)", "program": "dft", "known_error": "In our tests without moments, this calculation in HSE06 put 15 measured lines of elements past Ti too low by 0.4 to 2.8 eV, so only differences between one element's crystals should be set against measurements."}, "notes": ["The hole leaves the supercell charged. The DFT code adds 0.60 eV for its periodic images, with the electrons' permittivity of 3.7 to 3.8 that it gives in r²SCAN.", "Counted from the valence band's top, an energy tells as much of that top as of the atom's charge, and a spectrum that is counted from the Fermi level would lie higher.", "The sites of Zn are numbered as the structure lists them, and a value without a site is the mean over its atoms.", "The energies are the calculation's own, with no measured line to set their scale. In the supercell, the DFT code's search for a lower state of the electrons was off. Satellites, vibrations and surfaces are left out.", "The remaining notes are on the crystal's structure and ground state.", "The gap of an oxide of Zn, Cd, In or tetravalent Sn in r²SCAN is often half the real one."], "structure": {"cell": {"a": 6.486, "b": 5.617, "c": 5.187}, "sites": [["Mg", "2a", 0, 0.1659, 0], ["Zn", "2a", 0, 0.8307, 0.4997], ["Zn", "4b", 0.2499, 0.3342, 0.5], ["O", "2a", 0, 0.1657, 0.6195], ["O", "2a", 0, 0.8339, 0.1175], ["O", "4b", 0.2487, 0.3326, 0.1178]], "relaxed_in": "r²SCAN", "starting_structure": "a calculated one from the Alexandria database"}, "values": {"binding_energy_from_the_valence_band_top_eV": 1016.3, "binding_energy_from_the_valence_band_top_by_site_eV": {"Zn1": 1016.3, "Zn2": 1016.3}, "counted_from": "the valence band's top"}, "ground_state": {"method": "r²SCAN", "program": "dft", "energy_above_hull_meV_per_atom": 24, "magnetic_order": "none"}, "notes_on_the_results": {"notes": ["The same calculation in plain r²SCAN gives a mean of 1022.46 eV. Part of that difference is the core's own, and alike in all of the element's crystals."]}, "run_times": {"this_property": ["HSE06 single point (16 atoms, 32 k-points): 23 s on 16 vCPUs (AMD EPYC).", "r²SCAN DFPT permittivity and Born charges with their ground state (16 atoms, 96 k-points, further k-points of its own for the field's response): 46 s on 16 vCPUs (AMD EPYC).", "pydefect, image-charge correction: 2 s on 4 vCPUs (AMD EPYC).", "HSE06 ΔSCF core-level binding energy from a ground state and a spin-polarised core-hole run, 2 runs (64 atoms, 2×2×2 k-mesh): 14 to 26 min each on 32 vCPUs (AMD EPYC).", "r²SCAN single point (16 atoms, 32 k-points): 8 s on 4 vCPUs (AMD EPYC).", "r²SCAN ΔSCF core-level binding energy from a ground state and a spin-polarised core-hole run, 2 runs (64 atoms, 2×2×2 k-mesh): 61 to 63 s each on 16 vCPUs (AMD EPYC).", "Together these used 22 vCPU-hours."]}}